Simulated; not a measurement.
{"formula": "RhIrCuGa", "space_group": "F-43m", "property": "orbital make-up of the electronic states", "method": {"name": "r²SCAN, with Löwdin's projections of the states", "program": "our DFT code", "known_error": "In our tests on 61 crystals, our DFT code and VASP agreed within 0.05 eV on a centre and 1 point on a share nine times in ten, but another choice of orbitals often changes a share by 10 to 60% of itself, and typically moves a centre by 0.1 eV, or by 0.3 for an early metal's d and 0.7 for a metal's p."}, "notes": ["Our DFT code projects the states on free atoms' orbitals, made orthogonal by Löwdin's method, and our own script averages over energy, so counts and shares are approximate.", "A shell's centre is the mean energy of the middle 80% of its filled states, over all its element's atoms, and its marks are the means around their 10% and 90% points. Its count includes its share of the bonds, so a formally empty shell has one too.", "Energies are from the Fermi level, and states are counted down to −12 eV, or −17 for Ga 4s and Ga 4p. A shell may have gaps between its marks, so its centre is a mean and needn't be a level. Weight in a distant band can pull a mark far out, and the centre too.", "Densities of states are of both spins, and are converged to about 5%, except beside narrow peaks and in dips. Those at the Fermi level are averaged over about 0.1 eV, so beside a steep edge they take in its tail.", "The rest of the states lies in shells that aren't named, such as most elements' outer s, or in no orbital, as between the atoms. Most metals' empty p shells aren't projected on, so their neighbours' counts and shares take in part of that weight.", "These states are calculated without spin–orbit coupling, which would split Ir 5d."], "structure": {"cell": {"a": 5.955}, "sites": [["Rh", "4a", 0, 0, 0], ["Ir", "4b", 0.5, 0.5, 0.5], ["Cu", "4c", 0.25, 0.25, 0.25], ["Ga", "4d", 0.75, 0.75, 0.75]], "relaxed_in": "r²SCAN", "starting_structure": "a calculated one from the Alexandria database"}, "values": {"filled_shells": {"Rh 4d": {"electrons_per_atom": 8.4, "centre_eV": -2.4, "lower_mark_eV": -5.0, "upper_mark_eV": -0.4}, "Ir 5d": {"electrons_per_atom": 8.1, "centre_eV": -2.63, "lower_mark_eV": -5.1, "upper_mark_eV": -0.4}, "Cu 3d": {"electrons_per_atom": 9.7, "centre_eV": -2.59, "lower_mark_eV": -4.2, "upper_mark_eV": -0.9}, "Ga 4s": {"electrons_per_atom": 1.2, "centre_eV": -7.36, "lower_mark_eV": -9.2, "upper_mark_eV": -2.3}, "Ga 4p": {"electrons_per_atom": 2.3, "centre_eV": -4.12, "lower_mark_eV": -6.7, "upper_mark_eV": -1.3}}, "states_at_the_fermi_level_per_eV_per_atom": 0.83, "mean_states_per_eV_per_atom_in_ranges_from_the_fermi_level": {"−1.5 to 0 eV": 1.25, "−0.3 to 0 eV": 1.33, "0 to 0.3 eV": 0.51, "0 to 1.5 eV": 0.29}, "shares_at_the_fermi_level_percent": {"Ir 5d": 37, "Rh 4d": 33, "Cu 3d": 20, "Ga 4p": 4, "Ga 4s": 1, "the rest": 4}, "states_at_the_fermi_level_per_eV_per_atom_of_its_element": {"Rh 4d": 1.11, "Ir 5d": 1.22, "Cu 3d": 0.68, "Ga 4s": 0.03, "Ga 4p": 0.13}}, "ground_state": {"method": "r²SCAN", "program": "our DFT code", "energy_above_hull_meV_per_atom": 86, "magnetic_order": "none"}, "notes_on_the_results": {"notes": ["Within 1.5 eV of the Fermi level the density of states, per eV and atom and averaged over about 0.1 eV, is highest (2.64) at the lower end of that range. Within 1.5 eV of the Fermi level it is lowest (0.14) at +1.00 eV."]}, "run_times": {"this_property": ["Our DFT code, r²SCAN single point with density of states (4 atoms, 10×10×10 k-mesh, 19×19×19 k-mesh for the density of states): 33 s on 4 vCPUs (Intel Xeon)."]}}